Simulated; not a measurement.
{"formula": "CsKBe2Cl6", "space_group": "C2/c", "property": "spin–orbit splittings at the band edges", "method": {"name": "r²SCAN with spin–orbit coupling", "program": "dft", "known_error": "In our tests on 11 semiconductors with no atom heavier than tellurium, r²SCAN's split-off energies were typically 5% under the measured ones (in Carrier and Wei, arXiv:cond-mat/0403409), while its gaps are usually too narrow, and its spin splittings have had only one test against measurement (Sakano et al., arXiv:1205.3005)."}, "notes": ["The bands, and so the gap, were made self-consistent with spin–orbit coupling, with no atom moved.", "The crystal has an inversion, which with time reversal keeps every level twofold, so no band's spins are split.", "Coordinates of k are in the reciprocal axes of the conventional cell.", "The remaining notes are on the crystal's structure and ground state.", "The gap of a halide in r²SCAN+rVV10 is typically 25 to 35% too narrow, by our tests."], "structure": {"cell": {"a": 11.078, "b": 13.041, "c": 9.031, "beta": 110.19}, "sites": [["Cs", "4e", 0, 0.1502, 0.25], ["K", "4e", 0, 0.589, 0.25], ["Be", "8f", 0.248, 0.3842, 0.2932], ["Cl", "8f", 0.0894, 0.3877, 0.1172], ["Cl", "8f", 0.1627, 0.2434, 0.6479], ["Cl", "8f", 0.1939, 0.0054, 0.0819]], "relaxed_in": "r²SCAN+rVV10", "starting_structure": "a calculated one from the Alexandria database"}, "values": {"r²SCAN_gap_without_the_coupling_eV": 6.05, "r²SCAN_gap_with_the_coupling_eV": 6.05, "valence_top_at": "zone-boundary point k = (0, 1, 0)", "conduction_bottom_at": "Γ", "valence_spin_splitting_meV": 0, "valence_spin_splitting_coefficient_α_eV_Å": 0, "conduction_spin_splitting_meV": 0, "conduction_spin_splitting_coefficient_α_eV_Å": 0}, "ground_state": {"method": "r²SCAN+rVV10", "program": "dft", "energy_above_hull_meV_per_atom": 66, "magnetic_order": "none"}, "notes_on_the_results": {"notes": ["Without the coupling, neither edge is a threefold level that lies clear of the other bands, so no split-off energy is given."]}, "run_times": {"this_property": ["r²SCAN single point (20 atoms, 18 k-points): 13 s on 4 vCPUs (Intel Xeon).", "r²SCAN single point (20 atoms, 84 k-points): 21 s on 16 vCPUs (Intel Xeon).", "r²SCAN single point with band energies, 2 runs (20 atoms, 18 k-points): 7 s (bands at 20 k-points) and 18 s (bands at 60 k-points) on 16 vCPUs (Intel Xeon).", "r²SCAN+SOC single point with band energies (20 atoms, 18 k-points, with a search for the band edges over many further k-points): 21 s on 16 vCPUs (Intel Xeon).", "Together these used 19 vCPU-minutes."]}}